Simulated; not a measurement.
{"film": "amorphous CaMgSi₂O₆", "guest": "Sr", "method": "Plane-wave PAW DFT in our DFT code, at Γ, in fixed periodic cells with one added atom of the guest. Many starts were proposed by a learned potential, and r²SCAN found every structure here, with a cutoff of 330 eV, coarse grids and a held total spin. Energies are single points at those structures, with a free spin and the program's search for lower electronic states, in r²SCAN, r²SCAN+rVV10 and PBEsol at 570 eV, and in HSE06 and DD-PBE0 at 510 eV. (The cutoffs are smooth, and the program's warnings quote their upper ends, 10% higher.) Another method may prefer another site, spin or path than r²SCAN's. DD-PBE0 is PBE0 with 1/ε∞ of exact exchange, here 0.38. A full shell with a wide gap was tested for a magnetic state only in r²SCAN. There is no spin–orbit coupling, and no thermal or zero-point term. A cell's highest filled and lowest empty Kohn–Sham levels are given where they lie at the guest, shifted for its images, which can put them outside the gap.", "cells": "The film is modelled by 6 periodic cells, with no surface, which were chosen from 8 for a low energy, a wide gap and few dangling bonds. First the learned potential PET-MAD-S 1.6 quenched them from the melt at a median rate of about 70 K/ps, with springs to keep hot anions from pairing. r²SCAN, in an earlier build of our DFT code, then aged each by keeping whichever of over 100 local disturbances lowered it, and r²SCAN+rVV10 relaxed it to zero stress. This record uses 2 of them.", "check_against_measurements": "We found no measured energy of solution or charge level to check these against. Ten ions' bonds in silica, two silicate glasses and As₂Se₃ were a mean of 3.7% from those in X-ray absorption, and mostly too long, which missed our mark of 3%. The measured ions have compensating charges nearby, which these lack, and six are in a glass of another composition.", "known_errors": "Cells scatter by a median 0.14 eV, and in 10 trials another seed's first search moved the stablest energy by a mean of 0.15 eV (each about 6% of a typical one), and at worst by 0.65 eV. In cells four times as large, 9 energies at charge +1 moved by a mean of 0.02 eV (about 1%), 16 at +2 by 0.10 eV (2%), and 10 at higher charges by 0.25 eV (5%), and at worst by 0.53 eV. About a tenth of charged sites have a potential that is centred away from the guest, and can be further off. VASP's r²SCAN, at the same structures, differed from 21 energies of solution by a mean of 0.04 eV (1.5%). A search twice as hard found a site over 0.1 eV lower for 16 of 81 charges, and ended that much higher for 3. Real films have rarer and deeper sites, and other defects, than a few small cells do, and their density may differ.", "film_alone": {"atoms_in_a_cell": {"Ca": 11, "Mg": 11, "O": 66, "Si": 22}, "density_g_per_cm3": 2.88, "r²SCAN_permittivity_at_Γ_as_a_median_of_three_cells": {"static": 7.91, "optical": 2.63}, "gap_at_Γ_eV": {"r²SCAN": 4.8, "r²SCAN+rVV10": 4.7, "PBEsol": 4.13, "HSE06": 5.9, "DD-PBE0": 7.95}}, "definitions": "An energy of solution is that of moving one atom from its own crystal (fcc Sr, relaxed in each semilocal method on a dense mesh), or from the vacuum, to the lowest site found in a cell. Any electrons go to or from the middle of that method's gap. A real contact sets another Fermi level, and each eV higher adds the charge × 1 eV, so a negative energy needn't mean that the metal dissolves. A charge is the whole cell's, and needn't be the guest's oxidation state. Its images are corrected by Kumagai and Oba's scheme. Charges from 0 to +2 were tried. A learned potential relaxed over 100 starts in a cell, in its voids and its bonds, and at each charge r²SCAN relaxed the lowest few and some others. In cell 1 r²SCAN also started from low sites found there for Pb, Ca and Nb. In cell 2 r²SCAN also started from low sites found there for Pt, Pb and Ag. The guest replaces no atom, so a slow reaction with the film could end lower. A charge has values only if r²SCAN leaves no loose electron, hole or spin in the film in at least half of the cells, though the film's own bonds may take up or give a pair of electrons. A level under 0 or over the gap lies in a band. Two of the film's atoms count as bonded up to 0.33 Å over their covalent radii's sum, unless both are Si, Ge, B or P and they share two or more N, O or C neighbours. A bond is listed as broken or made only if their distance also changes by over 0.5 Å, and a metal's contacts with metals, Si or Ge aren't listed.", "stablest_charge_at_mid-gap": {"r²SCAN": "+2", "r²SCAN+rVV10": "+2", "PBEsol": "+2", "HSE06": "+2", "DD-PBE0": "+2"}, "its_mean_energy_of_solution_eV": {"from_its_crystal": {"r²SCAN": -4.0, "r²SCAN+rVV10": -4.33, "PBEsol": -3.89}, "from_the_free_atom": {"r²SCAN": -5.83, "r²SCAN+rVV10": -6.31, "PBEsol": -5.7, "HSE06": -5.79, "DD-PBE0": -6.4}}, "mean_charge_levels_over_the_valence_edge_eV": {"r²SCAN": {"+2/0": 3.54}, "r²SCAN+rVV10": {"+2/0": 3.5}, "PBEsol": {"+2/0": 3.08}, "HSE06": {"+2/0": 4.41}, "DD-PBE0": {"+2/0": 5.71}}, "methods_agree_on": {"the_stablest_charge": true, "the_sign_from_its_crystal": true, "the_sign_from_the_free_atom": true}, "by_charge": {"0": {"mean_from_its_crystal_eV": {"r²SCAN": -1.74, "r²SCAN+rVV10": -2.02, "PBEsol": -1.86}, "mean_from_the_free_atom_eV": {"r²SCAN": -3.57, "r²SCAN+rVV10": -4.0, "PBEsol": -3.67, "HSE06": -2.88, "DD-PBE0": -2.94}, "r²SCAN_lowest_sites": {"cell 1": {"from_its_crystal_eV": -1.58, "film's_bonds_changed": {"broken": {"Ca–O": 1, "Mg–O": 2, "Si–O": 1}, "made": {"Mg–O": 5}}, "neighbours_Å": "O 2.39, O 2.46, O 2.47, O 2.57, O 2.78, O 2.92, O 2.92", "guest's_Bader_charge_e": 1.64, "cell's_moment_μB": 0, "atoms_within_3.6_Å_of_the_guest_xyz": "O 2.27 0.12 0.75; O -0.80 1.94 -1.28; O -0.12 -1.76 -1.72; O -0.89 -0.51 2.35; O -2.62 0.54 0.74; O 1.63 -2.35 0.60; O 0.21 2.44 1.60; Si -2.33 -0.72 1.68; Si -1.37 -1.33 -2.60; O -2.67 -0.92 -1.72; O -2.38 -2.14 0.89; Si 2.80 -1.37 1.17; Mg 2.44 2.03 1.05; O 1.74 2.78 -0.72; Si 0.27 3.14 -1.27; Mg 1.45 -2.89 -1.31; O -1.08 0.14 -3.32; Mg -0.27 1.25 3.26"}, "cell 2": {"from_its_crystal_eV": -1.89, "film's_bonds_changed": {"broken": {"Ca–O": 10, "Mg–O": 5, "Si–O": 4}, "made": {"Ca–O": 10, "Mg–O": 10, "Si–O": 3, "Si–Si": 1}}, "neighbours_Å": "O 2.40, O 2.40, O 2.43, O 2.45, O 2.68, O 2.76, O 2.76, O 2.98", "guest's_Bader_charge_e": 1.63, "cell's_moment_μB": 0, "atoms_within_3.6_Å_of_the_guest_xyz": "O 1.70 -1.67 -0.31; O -1.76 1.38 -0.88; O 1.34 1.36 1.51; O -1.35 -1.98 -0.51; O -0.72 -1.53 2.08; O 1.34 1.03 -2.19; O -2.21 0.63 1.54; O -0.09 -1.05 -2.79; Si -1.67 -2.34 1.06; Mg 0.54 -2.70 -1.51; Si -2.98 1.28 0.32; Si 2.02 2.54 0.59; Si 0.33 0.41 -3.36; O 3.02 1.79 -0.48; O 0.88 3.47 -0.14"}}}, "+2": {"mean_from_its_crystal_eV": {"r²SCAN": -4.0, "r²SCAN+rVV10": -4.33, "PBEsol": -3.89}, "mean_from_the_free_atom_eV": {"r²SCAN": -5.83, "r²SCAN+rVV10": -6.31, "PBEsol": -5.7, "HSE06": -5.79, "DD-PBE0": -6.4}, "r²SCAN_lowest_sites": {"cell 1": {"from_its_crystal_eV": -4.37, "charge_correction_in_that_eV": 0.79, "film's_bonds_changed": {"broken": {"Ca–O": 3, "Mg–O": 2}, "made": {"Ca–O": 1, "Mg–O": 3}}, "neighbours_Å": "O 2.42, O 2.47, O 2.55, O 2.58, O 2.65, O 2.88, O 2.98", "guest's_Bader_charge_e": 1.66, "cell's_moment_μB": 0, "atoms_within_3.6_Å_of_the_guest_xyz": "O 2.16 0.20 1.07; O -0.16 -1.73 -1.76; O -0.96 1.95 -1.33; O -1.11 -0.64 2.24; O -0.18 2.21 1.45; O 1.66 -2.28 0.57; O -2.88 0.42 0.61; Si -2.57 -0.81 1.57; Si -1.42 -1.36 -2.66; Si 2.79 -1.28 1.24; Mg 2.41 2.11 0.94; Mg -0.52 0.98 3.18; O 1.55 2.94 -0.68; Si 0.08 3.18 -1.28; O -2.74 -1.05 -1.78; Mg 1.41 -2.85 -1.32"}, "cell 2": {"charge_correction_in_that_eV": 0.85, "film's_bonds_changed": {"broken": {"Ca–O": 2, "Mg–O": 5, "Si–O": 2}, "made": {"Ca–O": 3, "Mg–O": 8, "Si–O": 1}}, "neighbours_Å": "O 2.31, O 2.41, O 2.63, O 2.64, O 2.75, O 2.79, O 2.97, O 3.15", "guest's_Bader_charge_e": 1.67, "cell's_moment_μB": 0, "highest_filled_level": {"over_the_film's_valence_edge_eV": -0.78, "share_on_the_guest": 0.01}, "atoms_within_3.6_Å_of_the_guest_xyz": "O 0.44 -1.75 1.45; O 2.39 0.22 -0.24; O -2.25 0.59 1.23; O 0.05 0.86 -2.49; O -2.16 -1.69 -0.17; O 1.60 1.20 1.95; O -0.24 2.93 -0.37; O -0.23 -1.95 -2.46; Si -2.88 -0.89 1.01; Si 2.89 1.08 0.97; Si -0.55 -0.47 -3.18; Mg -2.26 2.44 0.26; Mg 0.53 2.76 -2.23"}}}}, "charges_with_no_value": {"+1": "In r²SCAN an electron lies in the film, away from the guest, in most or all of the cells."}, "doubts": ["Some of these results are doubtful; see the notes after them."], "notes_on_the_results": {"doubts": ["At charge 0 in cell 1, in r²SCAN, r²SCAN+rVV10, PBEsol and HSE06, an electron lies in the film, away from the guest."]}, "run_times": ["the guest's starting places, by geometry alone, 2 runs: 9 to 10 s each on 4 vCPUs (AMD EPYC 9755).", "relaxations with a learned potential, and not DFT, 12 runs (111 atoms): 5 to 41 s each on one shared H100.", "relaxations at each charge, in r²SCAN at the searches' cutoff, in our DFT code, 2 runs (111 atoms): 33 to 37 s each on one H100.", "relaxations at each charge, in r²SCAN at the searches' cutoff, in our DFT code, 6 runs (111 atoms): 18 to 157 s each on 4 vCPUs (AMD EPYC 9755).", "single points in r²SCAN, then r²SCAN+rVV10, then PBEsol, with the search for lower states, in our DFT code, 6 runs (110 to 111 atoms): 50 to 116 s each on 8 vCPUs (AMD EPYC, AMD EPYC 9755, Intel Xeon).", "single points in HSE06, then DD-PBE0, with the search for lower states, in our DFT code, 2 runs (110 atoms): 20 to 23 s each on one H200.", "relaxations of the film with the guest taken out, in r²SCAN at the searches' cutoff, in our DFT code, 2 runs (110 atoms): 200 to 739 s each on 4 vCPUs (AMD EPYC 9755).", "single points in r²SCAN, with the search for lower states, in our DFT code, 2 runs (110 atoms): 117 to 125 s each on 8 vCPUs (AMD EPYC 9755).", "single points in HSE06, then DD-PBE0, with the search for lower states, in our DFT code, 4 runs (111 atoms): 17 to 33 s each on one H100.", "the free atom in r²SCAN, in our DFT code (1 atoms): 42 s on 8 vCPUs (AMD EPYC).", "the free atom in r²SCAN+rVV10, in our DFT code (1 atoms): 44 s on 8 vCPUs (AMD EPYC).", "the free atom in PBEsol, in our DFT code (1 atoms): 8 s on 8 vCPUs (AMD EPYC).", "the free atom in HSE06, in our DFT code (1 atoms): 36 s on 8 vCPUs (AMD EPYC).", "the free atom in DD-PBE0, in our DFT code (1 atoms): 39 s on 8 vCPUs (AMD EPYC 9755).", "the guest's own crystal, relaxed in r²SCAN, in our DFT code (1 atoms): 41 s on 8 vCPUs (AMD EPYC).", "the guest's own crystal, relaxed in r²SCAN+rVV10, in our DFT code (1 atoms): 44 s on 8 vCPUs (AMD EPYC).", "the guest's own crystal, relaxed in PBEsol, in our DFT code (1 atoms): 12 s on 8 vCPUs (AMD EPYC)."]}